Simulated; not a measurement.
{"formula": "La2PtCu3As4", "space_group": "P-4m2", "property": "orbital make-up of the electronic states", "method": {"name": "r²SCAN, with Löwdin's projections of the states", "program": "our DFT code", "known_error": "In our tests on 61 crystals, our DFT code and VASP agreed within 0.05 eV on a centre and 1 point on a share nine times in ten, but another choice of orbitals often changes a share by 10 to 60% of itself, and typically moves a centre by 0.1 eV, or by 0.3 for an early metal's d and 0.7 for a metal's p."}, "notes": ["Our DFT code projects the states on free atoms' orbitals, made orthogonal by Löwdin's method, and our own script averages over energy, so counts and shares are approximate.", "A shell's centre is the mean energy of the middle 80% of its filled states, over all its element's atoms, and its marks are the means around their 10% and 90% points. Its count includes its share of the bonds, so a formally empty shell has one too.", "Energies are from the Fermi level, and states are counted down to −12 eV, or −17 for La 5d, As 4s and As 4p. A shell may have gaps between its marks, so its centre is a mean and needn't be a level. Weight in a distant band can pull a mark far out, and the centre too.", "Densities of states are of both spins, and are converged to about 5%, except beside narrow peaks and in dips. Those at the Fermi level are averaged over about 0.1 eV, so beside a steep edge they take in its tail.", "The rest of the states lies in shells that aren't named, such as most elements' outer s, or in no orbital, as between the atoms. Most metals' empty p shells aren't projected on, so their neighbours' counts and shares take in part of that weight.", "The d shell of La is wide enough to take in part of the neighbours' states, so its weight in the filled states and at the Fermi level can be too high.", "The f shell of La is empty in the free atom, so its count is mixed in from other states, and its weight in the filled states and at the Fermi level depends much on the projection.", "These states are calculated without spin–orbit coupling, which would split Pt 5d."], "structure": {"cell": {"a": 4.381, "c": 9.755}, "sites": [["La", "2g", 0, 0.5, 0.2475], ["Pt", "1a", 0, 0, 0], ["Cu", "1b", 0.5, 0.5, 0], ["Cu", "2g", 0, 0.5, 0.6181], ["As", "1c", 0.5, 0.5, 0.5], ["As", "1d", 0, 0, 0.5], ["As", "2g", 0, 0.5, 0.8638]], "relaxed_in": "r²SCAN", "starting_structure": "a calculated one from the Alexandria database"}, "values": {"filled_shells": {"La 5d": {"electrons_per_atom": 2.1, "centre_eV": null, "lower_mark_eV": null, "upper_mark_eV": -0.6}, "La 4f": {"electrons_per_atom": 0.2, "centre_eV": -1.88, "lower_mark_eV": -5.2, "upper_mark_eV": -0.2}, "Pt 5d": {"electrons_per_atom": 9.0, "centre_eV": -3.48, "lower_mark_eV": -5.4, "upper_mark_eV": -1.2}, "Cu 3d": {"electrons_per_atom": 9.7, "centre_eV": -3.51, "lower_mark_eV": -4.8, "upper_mark_eV": -2.2}, "As 4s": {"electrons_per_atom": 1.6, "centre_eV": -11.55, "lower_mark_eV": -12.8, "upper_mark_eV": -5.4}, "As 4p": {"electrons_per_atom": 3.8, "centre_eV": -3.92, "lower_mark_eV": -6.3, "upper_mark_eV": -0.9}}, "states_at_the_fermi_level_per_eV_per_atom": 0.29, "mean_states_per_eV_per_atom_in_ranges_from_the_fermi_level": {"−1.5 to 0 eV": 0.47, "−0.3 to 0 eV": 0.39, "0 to 0.3 eV": 0.23, "0 to 1.5 eV": 0.34}, "shares_at_the_fermi_level_percent": {"As 4p": 46, "La 5d": 16, "Cu 3d": 12, "Pt 5d": 9, "La 4f": 7, "As 4s": 3, "the rest": 7}, "states_at_the_fermi_level_per_eV_per_atom_of_its_element": {"La 5d": 0.23, "La 4f": 0.1, "Pt 5d": 0.27, "Cu 3d": 0.12, "As 4s": 0.025, "As 4p": 0.34}}, "ground_state": {"method": "r²SCAN", "program": "our DFT code", "energy_above_hull_meV_per_atom": 108, "magnetic_order": "none"}, "notes_on_the_results": {"notes": ["Part of La 5d lies far down, among the s bands, which pull its lower mark down to −9.5 eV, and can pull its centre too, which comes out at −3.27 eV, so neither is given as a value.", "Within 1.5 eV of the Fermi level the density of states, per eV and atom and averaged over about 0.1 eV, is highest (0.84) at the upper end of that range. Within 1.5 eV of the Fermi level it is lowest (0.14) at +0.50 eV."]}, "run_times": {"this_property": ["Our DFT code, r²SCAN single point with density of states (10 atoms, 256 k-points, 1,575-point k-mesh for the density of states): 36 s on 16 vCPUs (AMD EPYC)."]}}